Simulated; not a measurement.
{"formula": "CsTlCo2Cl6", "space_group": "C2/c", "property": "relaxed structure and formation energy", "method": {"name": "r²SCAN+U+rVV10 (U = 2.3 eV on Co)", "program": "our DFT code", "known_error": "On oxides and halides with a U in our tests, it missed measured formation enthalpies by 0.03 eV per atom and volumes by 2% on average. Its competing phases and elements may have used any of our builds. Put on one zero, their energies agreed within 0.13 meV per atom in nine of ten, but about one magnetic run in fifty ended in another state."}, "notes": ["A learned potential took the relaxation's first steps, and DFT finished it. No distortion of lower symmetry was looked for, except any that an order of spins or orbitals brings, so the crystal may be unstable against one.", "The values with spin–orbit coupling rest on a further run, with no atom moved and the spins started along c. All the others leave it out. In our tests on six compounds, our DFT code and VASP differed by 0.01 eV per atom on average in the coupling's effect on the formation energy.", "The hull is built from a list of measured and predicted phases of these elements, in the same method. Most of those were relaxed by a learned potential and then loosely by DFT, which in a few left the potential's cell as it was.", "The energies of the metals with a U, and of O₂, F₂ and Cl₂, each have a shift that is fitted to measured formation enthalpies.", "A label such as Cl1 counts that element's sites, in the structure's order.", "The formation energy is relative to bcc Cs, hcp Tl, Co's fitted energy and Cl₂'s fitted energy.", "Our list of phases has no other structure of this formula, so none was compared.", "In our tests on five chlorides and bromides, the gap in r²SCAN with a U was up to 1.5 eV too narrow.", "r²SCAN+U+rVV10 can choose the wrong magnetic order, or give one to a crystal that really has none."], "caution": "Some of these results are doubtful; see the notes after them.", "values": {"formation_energy_eV_per_atom": -1.291, "energy_above_hull_meV_per_atom": 76, "band_gap_eV": 2.8, "gap_is_direct": false, "least_direct_gap_eV": 2.81, "density_g_per_cm3": 3.82, "volume_Å3_per_atom": 29.01, "magnetic_order": "antiferromagnetic", "kind_of_order_is_decided_in_this_method": true, "net_moment_μB_per_formula_unit": 0.0, "formation_energy_with_spin_orbit_eV_per_atom": -1.273, "band_gap_with_spin_orbit_eV": 2.77, "dimensions_of_bonding": 3, "is_polar": false, "nearest_neighbours_Å": {"Co–Cl": 2.23, "Tl–Cl": 3.06, "Cs–Cl": 3.51}, "neighbours": {"Cs": "10 Cl at 3.51 to 4.11 Å and 2 Tl at 4.01 Å", "Tl": "6 Cl (2 at 3.06, 2 at 3.10 and 2 at 3.11 Å)", "Co": "4 Cl (1 at 2.23, 1 at 2.24 and 2 at 2.35 Å) [CoCl₄ tetrahedron, angles 103 to 116°]", "Cl1": "1 Co at 2.24 Å, 2 Tl at 3.06 and 3.10 Å and 1 Cs at 3.51 Å", "Cl2": "1 Co at 2.23 Å, 1 Tl at 3.11 Å (Co–Cl–Tl 115°) and 2 Cs at 3.58 and 4.11 Å", "Cl3": "2 Co at 2.35 Å (120° apart) and 2 Cs at 3.56 and 3.79 Å"}, "lowest_mixture_of_other_formulas": [{"formula": "CsCoCl3", "space_group": "P6_3/mmc", "share_of_atoms": 0.5, "formation_energy_eV_per_atom": -1.615, "structure_is_from": "the Materials Project"}, {"formula": "TlCoCl3", "space_group": "Pnma", "share_of_atoms": 0.5, "formation_energy_eV_per_atom": -1.117, "structure_is_by_analogy": true}], "energy_above_that_mixture_meV_per_atom": 76}, "structure": {"cell": {"a": 13.859, "b": 12.163, "c": 7.223, "beta": 107.64}, "sites": [["Cs", "4e", 0, 0.21, 0.25], ["Tl", "4e", 0, 0.6473, 0.25], ["Co", "8f", 0.2182, 0.0759, 0.7538], ["Cl", "8f", 0.1142, 0.4519, 0.1519], ["Cl", "8f", 0.1972, 0.256, 0.6951], ["Cl", "8f", 0.1336, 0.028, -0.0209]], "relaxed_in": "r²SCAN+U+rVV10 (U = 2.3 eV on Co)", "before_relaxation": {"source": "a calculated one from the Alexandria database", "space_group": "C2/c", "cell": {"a": 13.831, "b": 13.912, "c": 7.108, "beta": 100.59}, "sites": [["Cs", "4e", 0, 0.1879, 0.25], ["Tl", "4e", 0, 0.6049, 0.25], ["Co", "8f", 0.2146, 0.0788, 0.765], ["Cl", "8f", 0.1211, 0.4173, 0.1798], ["Cl", "8f", 0.1518, 0.2238, 0.6935], ["Cl", "8f", 0.1527, 0.03, 0.0315]]}}, "notes_on_the_results": {"notes": ["The crystal's relaxation moved far from the starting structure.", "Through its 6 Cl, Tl shares edges with 2 Tl, and corners with 6 Co. Through its 4 Cl, Co shares corners with 3 Tl and 2 Co (Co–Cl–Co 120°). That count leaves out Cs.", "Occupations of the d shells' natural orbitals, out of 1 for each spin, with U = 2.3 eV on Co: Co, majority 1.00 × 4, 0.99 and minority 0.99 × 2, 0.13, 0.10, 0.09.", "The electrons with a U may settle in several states, and this is the lowest that a search found in this cell.", "The band gap is indirect, from Γ to the zone-boundary point k = (0.5, 0.5, 0). The least direct gap lies at Γ. Here k is in the reciprocal axes of the conventional cell."]}, "run_times": {"relaxation_and_ground_state": ["The learned potential PET-OMat, first guess at the structure, which DFT may not use (20 atoms): 8 s on 4 vCPUs (Intel Xeon).", "Our DFT code, r²SCAN+U+rVV10 single point, 22 runs (spin-polarised): from 5 s (20 atoms, 18 k-points) to 77 s (20 atoms, 75 k-points) on 16 vCPUs, summing to 8.8 min.", "Our DFT code, r²SCAN+U+rVV10 single point, 3 runs (20 atoms, light settings): from 24 s to 59 s (both of those: 12 k-points, spin-polarised) on 4 vCPUs (Intel Xeon), summing to 2.0 min.", "Our DFT code, r²SCAN+U+rVV10 search for the lowest filling of the orbitals, 2 runs (20 atoms, spin-polarised, light settings): 1.8 min (9 k-points) and 4.9 min (4 k-points) on 4 vCPUs (Intel Xeon).", "Our DFT code, r²SCAN+U+rVV10 relaxation, 2 runs (20 atoms, spin-polarised): 9 s (18 k-points, 2 steps) and 69 s (16 k-points, 11 steps) on 16 vCPUs.", "Our DFT code, r²SCAN+U+rVV10 single point with band energies, 3 runs (20 atoms, spin-polarised): from 29 s (12 k-points, bands at 11 k-points) to 2.0 min (75 k-points, bands at 56 k-points) on 16 vCPUs (Intel Xeon), summing to 3.5 min.", "Our DFT code, r²SCAN+U+rVV10+SOC single point with band energies (20 atoms, 12 k-points, bands at 11 k-points): 67 s on 16 vCPUs (Intel Xeon).", "Together these used 4.5 vCPU-hours."]}}